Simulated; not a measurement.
{"formula": "CaIrP", "space_group": "Pmc2_1", "property": "optical response and colour of a metal", "method": {"name": "r²SCAN", "program": "dft", "known_error": "In our tests on 21 metals, its reflectance near 633 nm missed the measured one by 4 percentage points in the median, but by 19 to 28 in copper, TiN and AuAl₂, and in an earlier test by 38 in VN."}, "notes": ["The spectrum is that of independent particles, without local fields or spin–orbit coupling. The free electrons' damping isn't calculated, but taken as 0.1 eV. The transitions between bands are smeared by 0.1 eV, and their lifetimes, which would smooth peaks and dips, are left out.", "A reflectance is a flat surface's at normal incidence, and the colour is that of its mirror reflection in daylight. They and ε are means over polarisations. The film is free-standing and has that mean ε, and the sunlight is AM1.5G. The sphere is far smaller than the wavelength, and a value for a range is a mean over photon energy. The dip is the lowest clear local minimum from 390 to 750 nm, and its place is only rough.", "The lowest plasmon is taken as the first energy at which ε₁ rises through zero with an ε₂ under 2, or under 5 if that zero is sharp. The strongest peak of energy loss can lie far higher. Over 8 eV ε₁ often grazes zero, so the plasmon can be many eV wide, and another zero could have counted. Its energy hasn't been tested against measurement."], "values": {"unscreened_plasma_energy_of_free_electrons_eV": 3.09, "least_unscreened_plasma_energy_over_polarisations_eV": 1.78, "polarisation_of_plasmon_and_onset": "along b", "lowest_plasmon_eV": 17.2, "interband_onset_eV": null, "reflectance_percent": {"450 nm": 47, "550 nm": 38, "633 nm": 39, "650 nm": 40}, "permittivity_at_633_nm": {"ε1": 4.7, "ε2": 9.3}, "dip_in_reflectance": {"wavelength_nm": 580, "reflectance_percent": 37}, "interband_ε2": {"0.5 eV": 53, "0.75 eV": 23, "1 eV": 11, "1.25 eV": 8.8, "1.5 eV": 13, "2 eV": 9.1, "3 eV": 11, "5 eV": 6.0}, "colour_CIELAB": {"L*": 69, "a*": 1, "b*": -8, "C*": 8}, "sunlight_absorbed_by_an_opaque_piece_percent": 55, "daylight_through_a_10_nm_film_percent": 39, "width_of_hyperbolic_range_eV": 0.2, "absorption_of_a_small_sphere_in_water_um2_per_um3": {"400 to 700 nm": 15, "700 to 1350 nm": 5.8}, "mean_interband_ε2_from_800_to_2500_nm": 19}, "structure": {"cell": {"a": 4.406, "b": 8.091, "c": 6.523}, "sites": [["Ca", "2a", 0, 0.0944, 0], ["Ca", "2a", 0, 0.3705, 0.4496], ["Ir", "2b", 0.5, 0.1537, 0.6878], ["Ir", "2b", 0.5, 0.3396, 0.0846], ["P", "2b", 0.5, 0.1202, 0.3277], ["P", "2b", 0.5, 0.4224, 0.7576]], "relaxed_in": "r²SCAN", "starting_structure": "a calculated one from the Alexandria database"}, "ground_state": {"method": "r²SCAN", "program": "dft", "energy_above_hull_meV_per_atom": 60, "magnetic_order": "none"}, "notes_on_the_results": {"notes": ["The free electrons' plasma energy is 3.09 eV (1.8 along a, 3.9 along b and 3.2 along c). The plasmon is given for light polarised along b, where the crystal conducts best. That polarisation's ε₁ first rises through zero at 2.01 eV, but with an ε₂ of 10 that is too damped to count as a plasmon. The lowest zero that is sharp, or has little loss, is the plasmon at 17.20 eV.", "Up to 8 eV, the mean ε₂ of the transitions between bands has local peaks of 13 at 1.6 eV and 14 at 2.6 eV. For light polarised along b, the ε₂ of the transitions between bands is already over 1 at 0.3 eV, the lowest energy that is looked at, so no onset is given. A clear window, in which it stays under 1 just above the plasmon, is looked for only where the plasmon lies under 5 eV.", "At 633 nm, by axis, ε is 10 + 3.3i along a, −0.81 + 10i along b and 4.7 + 14i along c. Depending on the polarisation, it reflects 29% along a, 44% along b and 44% along c, a contrast of 15 points.", "The absorption of a small sphere of it in water has no strong, clear peak between 0.5 and 5 eV, but rises to 49 μm² per μm³ by 5 eV. The sphere's plasmon needs ε₁ near −3.5 and a small ε₂.", "From 0.76 eV to 0.96 eV the crystal is hyperbolic: ε₁ is negative for one polarisation and positive for another, and in both larger in size than ε₂. The loss matters least at 0.84 eV, where ε is 3.5 + 1.4i along a, −36 + 43i along b and −19 + 13i along c. Its lower end is set by the positive ε₁, and just beyond it ε is 1.6 + 1.8i along a. Its upper end is set by the negative ε₁, and just beyond it ε is −30 + 31i along b.", "The remaining notes are on the crystal's structure and ground state.", "The crystal lies 60 meV per atom above another structure of this formula, one built by analogy with a form of SrIrP, in space group P2_13."]}, "run_times": {"this_property": ["r²SCAN single point with independent-particle optics (12 atoms, 280 k-points, 140-point k-mesh for the optics, 174 bands, k·p interpolation between the k-points): 3.9 min on 4 vCPUs (Intel Xeon)."]}}